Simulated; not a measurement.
{"formula": "KBO2", "space_group": "R-3c", "property": "relaxed structure and ground state", "method": {"name": "rVV10", "program": "VASP 6.6.1", "in_general": "The crystal is relaxed with density functional theory in VASP, a plane-wave PAW code, using rVV10, a nonlocal van der Waals functional, with spin. DFT starts from a learned potential's guess (PET-MAD or PET-OMat) where that lies near the starting structure, and from the starting structure too where the guess goes far. A few collinear magnetic orders are tried wherever a moment survives, and the relaxation keeps the starting symmetry unless such an order lowers it. All this is at 0 K, for perfectly ordered crystals, without zero-point energy, spin–orbit coupling or a Hubbard U. VASP gives the energies, forces and stresses, and our own optimiser moves the atoms and the cell, with the stress corrected for the finite cutoff."}, "structure": {"cell": {"a": 12.79, "c": 7.155}, "sites": [["K", "18e", 0.4384, 0, 0.25], ["B", "18e", 0.1139, 0, 0.25], ["O", "18e", 0.2172, 0, 0.25], ["O", "18e", 0.8909, 0, 0.25]], "relaxed_in": "rVV10", "starting_structure": "a measured one from the Crystallography Open Database", "before_relaxation": {"space_group": "R-3c", "cell": {"a": 12.76, "c": 7.34}, "sites": [["K", "18e", 0.4387, 0, 0.25], ["B", "18e", 0.1111, 0, 0.25], ["O", "18e", 0.2157, 0, 0.25], ["O", "18e", 0.8916, 0, 0.25]]}}, "values": {"volume_Å3_per_atom": 14.08, "density_g_per_cm3": 2.42, "formation_energy_eV_per_atom": -2.438, "band_gap_eV": 4.0, "least_direct_gap_eV": 4.0, "magnetic_order": "none"}, "measured": ["Measured at an unlisted temperature: a = 12.760 Å and c = 7.340 Å (Schneider and Carpenter, Acta Crystallographica B 26, 1189, 1970; COD 2106433). The relaxed volume is 2.1% smaller. In the measured cell, the relaxed fractional coordinates put every atom within 0.04 Å of its measured place."], "notes_on_the_results": {"notes": ["Relaxed KBO₂: space group R-3c, 24 atoms in the primitive cell, 14.08 Å³ per atom, 2.42 g/cm³", "Neighbours: K has 7 O at 2.76 to 2.83 Å. B has 3 O (1 at 1.32 and 2 at 1.43 Å). O1 has 1 B at 1.32 Å and 5 K (2 at 2.78, 2 at 2.80 and 1 at 2.83 Å). O2 has 2 B at 1.43 Å (124° apart) and 2 K at 2.76 Å. The shortest K–B distance is 3.10 Å and K–K 3.33 Å.", "Formation energy: −2.438 eV per atom, from bcc K (space group Im-3m), α-rhombohedral B (space group R-3m) and O₂ molecules.", "Magnetism: no moments survive from a start with parallel spins.", "Band gap (rVV10): 4.00 eV, direct, at Γ."]}, "run_times": {"this_calculation": ["VASP, rVV10 single point, 2 runs (24 atoms): 80 s (3×3×3 k-mesh, spin-polarised, light settings) and 1.7 min (80 k-points) on 32 vCPUs (AMD EPYC).", "The learned potential PET-OMat, finite-difference Hessian to precondition DFT's relaxation (24 atoms): 8 s on 4 vCPUs (Intel Xeon).", "VASP, rVV10 relaxation (24 atoms, 3×3×3 k-mesh, 3 steps): 2.3 min on 32 vCPUs (AMD EPYC).", "VASP, rVV10 single point with band energies (24 atoms, 28 k-points, bands at 47 k-points): 1.9 min on 32 vCPUs (AMD EPYC).", "Together these used 3.8 vCPU-hours."]}}